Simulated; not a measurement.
{"formula": "PaTiO4Cl", "space_group": "C2/m", "property": "effective masses", "method": {"name": "r²SCAN without spin–orbit coupling or phonons, as the bare bands' conductivity masses, averaged over each edge's carriers at 300 K", "program": "The DFT code and BoltzTraP2 26.3.1"}, "notes": ["A carrier's mass is the harmonic mean over directions.", "The distance to the next band is the least at one k-point, among the states within 0.1 eV of the edge.", "Values are capped at 50 mₑ. A heavier mass is only rough, and the interpolation's noise can make it far too light.", "In reality an actinide's 5f bands are much changed by spin–orbit coupling and by correlation, which are left out, so the figures for any edge that is made of them are only a rough guide.", "Coordinates of k are in the reciprocal axes of the conventional cell.", "The remaining notes are on the crystal's structure and ground state.", "Few compounds of Pa have been made, so a missing competing phase is likelier than usual.", "Where empty 5f levels set the gap, that in r²SCAN can be far narrower than a hybrid functional's, and we haven't tested it against measurement.", "With spin–orbit coupling a gap in r²SCAN is usually too narrow, so it needn't be nearer the real one than the gap without."], "caution": "Some of these results are doubtful; see the notes after them.", "structure": {"cell": {"a": 10.31, "b": 6.973, "c": 6.856, "beta": 107.85}, "sites": [["Pa", "4i", 0.2399, 0, 0.1308], ["Ti", "4i", 0.3634, 0, 0.726], ["O", "4i", 0.2897, 0, 0.4532], ["O", "4i", 0.4533, 0, 0.2014], ["O", "8j", 0.2037, 0.3073, 0.1487], ["Cl", "4i", 0.0106, 0, 0.7706]], "relaxed_in": "r²SCAN", "starting_structure": "a calculated one from the Alexandria database"}, "values": {"electron_mass_mₑ": 3.6, "electron_masses_by_direction_mₑ": {"along b": 1.9, "at 8° from c": 4.5, "at 8° from the normal to the bc plane": 10}, "electron_density_of_states_mass_mₑ": 3.7, "effective_density_of_conduction_states_at_300_K_per_cm3": 1.8e+20, "conduction_bottom_at": "zone-boundary point k = (0, 0, 0.5)", "distance_to_the_next_conduction_band_eV": 0.04, "hole_mass_mₑ": 2.1, "hole_masses_by_direction_mₑ": {"along c": 0.72, "normal to the bc plane": 32, "along b": "over 50"}, "hole_density_of_states_mass_mₑ": 6.4, "effective_density_of_valence_states_at_300_K_per_cm3": 4.1e+20, "valence_top_at": "Γ", "distance_to_the_next_valence_band_eV": 0.08}, "ground_state": {"method": "r²SCAN", "program": "dft", "energy_above_hull_meV_per_atom": 61, "magnetic_order": "none"}, "notes_on_the_results": {"notes": ["Holes, whose edge lies at Γ: 0.72 mₑ along c, 31.9 normal to the bc plane and 63 along b, with a harmonic mean of 2.09. Their density-of-states mass, with all bands and valleys, is 6.40 mₑ. At the edge's own wavevector, the next band lies 0.16 eV lower. Among the states within 0.1 eV of the edge, that vertical distance falls to about 0.08 eV."], "on_the_method": {"known_error": "We have no test on bands as narrow as its electrons', whose masses depend strongly on the functional, and whose real carriers often hop as small polarons."}}, "run_times": {"this_property": ["r²SCAN single point with band energies, 5 runs (14 atoms, 48 k-points): from 9 s (bands at 290 k-points) to 41 s (bands at 320 k-points) on 16 vCPUs, summing to 99 s.", "BoltzTraP2, band interpolation and Boltzmann transport (14 atoms, 10 bands, 584 irreducible k-points): 8 s on 4 vCPUs (AMD EPYC).", "Together these used 27 vCPU-minutes."]}}